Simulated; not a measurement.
{"formula": "SrPd2Al9", "space_group": "I4_1/amd", "property": "orbital make-up of the electronic states", "method": {"name": "r²SCAN, with Löwdin's projections of the states", "program": "our DFT code", "known_error": "In our tests on 61 crystals, our DFT code and VASP agreed within 0.05 eV on a centre and 1 point on a share nine times in ten, but another choice of orbitals often changes a share by 10 to 60% of itself, and typically moves a centre by 0.1 eV, or by 0.3 for an early metal's d and 0.7 for a metal's p."}, "notes": ["Our DFT code projects the states on free atoms' orbitals, made orthogonal by Löwdin's method, and our own script averages over energy, so counts and shares are approximate.", "A shell's centre is the mean energy of the middle 80% of its filled states, over all its element's atoms, and its marks are the means around their 10% and 90% points. Its count includes its share of the bonds, so a formally empty shell has one too.", "Energies are from the Fermi level, and states are counted down to −12 eV, or −17 for Al 3p. A shell may have gaps between its marks, so its centre is a mean and needn't be a level. Weight in a distant band can pull a mark far out, and the centre too.", "Densities of states are of both spins, and are converged to about 5%, except beside narrow peaks and in dips. Those at the Fermi level are averaged over about 0.1 eV, so beside a steep edge they take in its tail.", "The rest of the states lies in shells that aren't named, such as most elements' outer s, or in no orbital, as between the atoms. Most metals' empty p shells aren't projected on, so their neighbours' counts and shares take in part of that weight.", "The empty d shell of Sr is projected on for the shares, and not for the counts.", "The d shell of Sr is wide enough to take in part of the neighbours' states, so its weight at the Fermi level can be too high."], "structure": {"origin_choice": 2, "cell": {"a": 10.784, "c": 7.174}, "sites": [["Sr", "4a", 0, 0.75, 0.125], ["Pd", "8d", 0, 0, 0.5], ["Al", "4b", 0, 0.25, 0.375], ["Al", "32i", 0.1228, 0.0478, 0.1847]], "relaxed_in": "r²SCAN", "starting_structure": "a calculated one from the Alexandria database"}, "values": {"filled_shells": {"Pd 4d": {"electrons_per_atom": 9.3, "centre_eV": -4.64, "lower_mark_eV": -6.2, "upper_mark_eV": -2.9}, "Al 3p": {"electrons_per_atom": 2.2, "centre_eV": -4.12, "lower_mark_eV": -8.4, "upper_mark_eV": -0.9}}, "states_at_the_fermi_level_per_eV_per_atom": 0.39, "mean_states_per_eV_per_atom_in_ranges_from_the_fermi_level": {"−1.5 to 0 eV": 0.29, "−0.3 to 0 eV": 0.34, "0 to 0.3 eV": 0.35, "0 to 1.5 eV": 0.39}, "shares_at_the_fermi_level_percent": {"Al 3p": 49, "Pd 4d": 7, "Sr 4d": 7, "the rest": 36}, "states_at_the_fermi_level_per_eV_per_atom_of_its_element": {"Sr 4d": 0.35, "Pd 4d": 0.18, "Al 3p": 0.25}}, "ground_state": {"method": "r²SCAN", "program": "our DFT code", "energy_above_hull_meV_per_atom": 22, "magnetic_order": "none"}, "notes_on_the_results": {"notes": ["Within 1.5 eV of the Fermi level the density of states, per eV and atom and averaged over about 0.1 eV, is highest (0.48) at +1.35 eV. Within 1.5 eV of the Fermi level it is lowest (0.20) at −1.40 eV."]}, "run_times": {"this_property": ["Our DFT code, r²SCAN single point with density of states, 2 runs (24 atoms, 6×6×6 k-mesh, 11×11×11 k-mesh for the density of states): 39 to 43 s each on 16 vCPUs (AMD EPYC).", "Of these, the runs added for the analysis of the shells (methods run: r²SCAN) used 11 vCPU-minutes.", "Of these, the runs added for the analysis of the Fermi level (methods run: r²SCAN) used 10 vCPU-minutes.", "A calculation may also rest on runs that weren't added for it."]}}